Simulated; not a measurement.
{"step": "AlCl3* → AlCl2* + Cl*", "covered_by": "tmm*, 2 in the cell, or 1.9 a nm²", "abbreviations": {"tmm": "trimethylenemethane, C4H6"}, "face": "RuAl(100)", "about": "Part of a network of reactions for the thermal atomic layer deposition of RuAl on itself. The slab was cut from the crystal at rev-vdW-DF2's lattice (a = 2.993 Å), and is 8.8 Å thick, with its lowest 57% of atoms held and Al outermost. In rev-vdW-DF2 it had the lowest surface energy of 8 endings of 5 low-index faces that aren't polar, each in its smallest cell, at chemical potentials midway between those of the film's equilibria with its two neighbouring solids. In rev-vdW-DF2's tests of this slab with Cl, CO and an adatom, a finer k-mesh than the energies' moved an energy of adsorption by up to 0.02 eV (0.9%), a wider cell (where the site was the same) by 0.02 eV (0.9%), and more held layers by 0.02 eV (1.2%), where the percentages are of those energies' mean size.", "method": "Plane-wave PAW DFT in our DFT code. rev-vdW-DF2 made the structures and vibrations, from starts that learned potentials proposed, and r²SCAN+rVV10, optB88-vdW and RPBE are single points on those structures. optB88-vdW is close kin to rev-vdW-DF2, so their agreement shows little. RPBE has no dispersion, so it binds large fragments too weakly, to the slab and to each other. A star marks what is adsorbed. Energies are electronic, with no zero-point energy unless they say so. PET-MAD ran with D3 dispersion. The slab is Al48Ru36, with its lowest 48 atoms held, in a cell of 1.07 nm² by 27.5 Å, with a dipole correction. Its k-mesh is 2×2 shifted for structures and 3×3 for energies, which are extrapolated from a Gaussian smearing of 0.2 eV. Each energy had a search for lower electronic states. rev-vdW-DF2's also tested for a magnet, and the other methods have spin only where it found one. In a bond or a structure the slab's atoms are marked (s) and the layer's (l), and z is from the slab's highest atom under the layer alone. Atoms count as bonded within 1.22 times the sum of their covalent radii plus 0.1 Å, and hollows of different stacking aren't told apart. Wavenumbers are with the slab held still, so by the reduced mass the stretch of a bond to one of its atoms is too low, by up to about half where that atom is much the lighter. The layer is held still too, so the stretch of a heavy atom's bond to one of its light atoms can be several times too low. The layer's copies are spectators, and whatever the equation names is added to them. Every structure has that same count, which stay whole on the slab but are arranged anew, and its energy is taken against the layer alone, as its own search arranged it, which needn't be the lowest way. What is added can squeeze the spectators into the rest of a small cell, which can cost more than on a wide face at this coverage. Only a metal atom that is added, bare or in a complex, may bond to spectators, and not if one of its ligands is their like. Any other bond to one counts as another species, and so as another step. Whether such a layer would form, or last at a process's temperature, isn't tested here. Each reactant and product is at its lowest found, in a cell of its own with the whole layer. But AlCl3* was sought by landing the free molecule, so a lower form may lie behind a barrier. A path may pass through such a form, and the values still count from the given one.", "the_layer_alone_in_rev-vdW-DF2": {"copies_by_their_bonds": {"C to 1 Al (×3)": 2}}, "search": "The learned potential PET-MAD began 18 scans and 40 guesses with the bonds half made, tried tops in 64 further arrangements of the spectators, and refined the lowest. DFT tried 3 of its lowest paths, and a lower one may exist. Moves between sites, of the spectators too, are taken to be faster than the step.", "known_errors": ["Against 15 barriers of small molecules on Ru, Rh, Ir and NiAl, derived from measurements (three are those of functionals that match molecular beams, one of them RPBE), the mean absolute error was 0.41 eV (46% of the mean size) in rev-vdW-DF2, 0.50 (55%) in r²SCAN+rVV10, 0.35 (39%) in optB88-vdW and 0.16 (18%) in RPBE. On average rev-vdW-DF2 put the 7 from the gas 0.56 eV (77%) too low, the 5 splittings on the surface 0.29 eV (31%) too low and the 3 recombinations 0.28 eV (22%) too high. In rev-vdW-DF2, 29 differences between them of over 0.2 eV (0.87 on average) were 58% off, and 86% had the right sign. So rev-vdW-DF2 missed our pass mark (0.2 eV and 25%, with differences under 50% off and 85% right in sign). RPBE met it. Trends between faces are barely tested. No measured case had a halogen, a precursor or a large ligand, or was on Mo or a silicide.", "In all 26 whole reactions that were checked against tabulated enthalpies (of metal halides, carbonyls and RuO₄), all four methods put the way from the gaseous precursor to the film too far uphill, by a mean 1.6 to 1.9 eV a molecule (47% to 57% of the mean size). Their spread doesn't show this error, and how it's shared among the steps is unknown.", "That check is of clean faces. Among spectators only two values were checked, water's binding among O on Ru and CO's barrier to burning among O on Rh (with 0.44 of a layer, against the measured 0.5), and the mean absolute error was 0.18 eV (20% of the mean size) in rev-vdW-DF2, 0.33 (37%) in r²SCAN+rVV10, 0.18 (21%) in optB88-vdW and 0.27 (30%) in RPBE. These are too few for a pass.", "A lower arrangement may exist. A fragment that is no step's reactant has seldom had such a start.", "Of 161 random states and tops on covered faces, a search twice as long from another seed found one lower by over 0.1 eV for 29 (18%), by 1.12 eV at most, and only a higher one for 25. It found one for 1 of the 2 that had none.", "In 14 random cases with no spin in the narrower cells, VASP's r²SCAN+rVV10 gave the saddles' heights over their two ends within 0.008 eV of this program's on average (1.0% of their mean size), and 0.04 eV at worst."], "outcome": "The top is a saddle that was converged on DFT's forces, with a negative curvature along its mode. DFT relaxations from its two sides gave the structures before and after it. Those could stop at 0.05 eV/Å, so either may be a shelf and no true minimum. The saddle's mode hardly changes the reacting Al–Cl distance, so it's mainly another motion, such as a turn, a slide or an approach to the slab.", "top_above_the_reactants_eV": {"covered": {"rev-vdW-DF2": 1.06, "r²SCAN+rVV10": 1.32, "optB88-vdW": 1.08, "RPBE": 1.25, "range": "0.26 eV, 22% of their mean size (0.26 eV without RPBE)"}, "clean": {"rev-vdW-DF2": 0.57, "r²SCAN+rVV10": 0.69, "optB88-vdW": 0.54, "RPBE": 0.51}}, "top_above_the_free_molecule_eV": {"covered": {"rev-vdW-DF2": -1.52, "r²SCAN+rVV10": -1.4, "optB88-vdW": -1.56, "RPBE": -0.06, "range": "1.50 eV, 132% of their mean size (0.16 eV without RPBE)", "signs": "agree"}, "clean": {"rev-vdW-DF2": -1.98, "r²SCAN+rVV10": -1.97, "optB88-vdW": -2.03, "RPBE": -1.16}}, "rise_of_the_top_from_the_clean_face_eV": {"rev-vdW-DF2": 0.46, "r²SCAN+rVV10": 0.57, "optB88-vdW": 0.47, "RPBE": 1.1, "range": "0.64 eV, 98% of their mean size (0.11 eV without RPBE)", "signs": "agree"}, "entrance": "PET-MAD pressed the molecule through the layer onto the slab and lifted it off in several ways, and DFT relaxed only the highest point of the lowest one or two, with the height of its centre held and springs that keep its bonds from stretching far, which can raise it. A point whose layer then moved by over 0.8 Å is passed over, so the easiest way in may be lower. It lay 5.4 Å from the slab, and at -0.41 eV against the free molecule in rev-vdW-DF2. So no clear barrier over the gas was seen, but the potential may hide one further in.", "rates": {"about": "By transition-state theory, at kT/h over the highest in free energy of the top and the two sides, with no tunnelling, diffusion or count of equivalent paths. Where two fragments meet, a constant is per site, and is to be multiplied by both coverages. The adsorbate's atoms vibrate harmonically on a rigid slab, with imaginary modes and those under 50 cm⁻¹ raised to that, which understates the entropy of what is loosely bound. They leave out the layer's own vibrations and the entropy of its arrangements. The products apart have no energy here, so no rise to them is counted.", "°C": [200, 300, 400], "forward": {"rev-vdW-DF2_zero_point_change_to_the_top_eV": -0.03, "rev-vdW-DF2_prefactor_over_the_top_at_300_°C_per_s": "3.1e+12", "log10_rate_constant_per_s": {"rev-vdW-DF2": [1.5, 3.4, 4.8], "r²SCAN+rVV10": [-1.3, 1.1, 2.9], "optB88-vdW": [1.3, 3.2, 4.6], "RPBE": [-0.5, 1.8, 3.4], "range": [2.8, 2.3, 1.9], "range_without_RPBE": [2.8, 2.3, 1.9]}}, "from_the_gas": {"about": "Of an ideal gas that is trapped at every collision, and then either leaves or takes this step, on 15 sites a nm². It assumes a free way to where the path begins, which may be a ready hole in the layer, so the real chance may be orders of magnitude lower.", "collisions_per_site_and_s_at_10_Pa": [7000.0, 6400.0, 5900.0], "log10_chance_per_collision_if_the_way_in_is_free": {"rev-vdW-DF2": [0.0, 0.0, 0.0], "r²SCAN+rVV10": [0.0, 0.0, 0.0], "optB88-vdW": [0.0, 0.0, 0.0], "RPBE": [-4.5, -4.4, -4.4], "range": [4.5, 4.4, 4.4], "range_without_RPBE": [0.0, 0.0, 0.0]}}}, "in_rev-vdW-DF2": {"apart": {"AlCl3*": "Al to 4 Al and 1 Ru; Cl to 1 Al (×2)"}, "along_the_path": {"before": {"eV_against_the_top_on_the_structures_mesh": -0.98, "parting_Al1–Cl3_Å": 2.22, "bonded": "Al to 4 Al and 1 Ru; Cl to 1 Al (×3)"}, "top": {"eV_against_the_top_on_the_structures_mesh": 0.0, "parting_Al1–Cl3_Å": 4.0, "bonded": "Al to 4 Al and 1 Ru; Cl to 1 Al (×2); Cl to 2 Al"}, "after": {"eV_against_the_top_on_the_structures_mesh": -0.01, "parting_Al1–Cl3_Å": 4.03, "bonded": "Al to 4 Al and 1 Ru; Cl to 1 Al (×2); Cl to 2 Al"}}, "at_the_top": {"bonds_to_the_slab_Å": {"Al1–Al(s)": [2.62, 2.78, 2.82, 2.88], "Al1–Ru(s)": [2.71], "Cl2–Al(s)": [2.42], "Cl3–Al(s)": [2.34, 2.81], "Cl4–Al(s)": [2.4]}, "own_bonds_Å": {"Al1–Cl2": 2.33, "Al1–Cl4": 2.33}, "bader_charge_e": -1.58, "bader_charges_e": {"Al1": 1.0, "Cl2": -0.87, "Cl3": -0.83, "Cl4": -0.88}, "work_function_eV": {"the_layer_alone": 3.76, "with_it": 4.49}, "wavenumbers_cm-1": "58 82 101 106 129 153 165 168 187 211 313 338", "to_the_nearest_spectators_Å": ["Cl3–H(l) 2.51", "Cl3–H(l) 2.65"], "structure_Å": "Al1 0.00 0.00 1.43; Cl2 -0.75 2.03 2.29; Cl3 -2.57 -3.04 1.83; Cl4 2.13 0.45 2.27; Ru(s) 0.00 0.23 -1.27; Al(s) 0.36 -2.01 -0.21; Al(s) -0.50 2.39 -0.09; Al(s) 2.22 0.64 -0.12; Al(s) -2.21 -0.26 -0.31; Al(s) -3.69 -2.76 -0.21; Al(s) -1.34 -4.36 -0.32; H(l) -4.65 -4.33 2.40; H(l) -2.37 -5.64 2.31"}}, "notes": ["The clean face's top is no saddle."], "doubts": ["Some of these results are doubtful; see the notes after them."], "notes_on_the_results": {"doubts": ["On a rigid slab the saddle has no imaginary mode, so its lowest one is left out of the rates."]}, "run_times": ["a search for a fragment's layers with the learned potential PET-MAD (144 atoms): 2,945 s on 16 vCPUs (AMD EPYC).", "anneals by molecular dynamics, and relaxations with a learned potential, and not DFT (104 atoms): 141 s on one shared H100.", "relaxations with a learned potential, and not DFT (104 atoms): 1 s on one shared H100.", "rev-vdW-DF2 relaxation of a slab in our DFT code, 5 runs (104 atoms): 65 to 143 s each on 16 vCPUs (AMD EPYC, Intel Xeon).", "rev-vdW-DF2 single point on a slab in our DFT code, with a search for lower electronic states, 3 runs (104 to 108 atoms): 30 to 1,987 s each on 16 vCPUs (AMD EPYC, Intel Xeon).", "a search for a fragment's poses with the learned potential PET-MAD (88 atoms): 437 s on 16 vCPUs (AMD EPYC).", "a search for a step's saddles with the learned potential PET-MAD, 2 runs (88 to 108 atoms): 785 to 1,476 s each on 16 vCPUs (AMD EPYC).", "a search for a fragment's poses among spectators with the learned potential PET-MAD (108 atoms): 495 s on 16 vCPUs (AMD EPYC).", "rev-vdW-DF2 search for a saddle and its ends in our DFT code, with the learned potential PET-MAD choosing the steps (108 atoms): 1,221 s on 16 vCPUs (Intel Xeon).", "r²SCAN+rVV10 single point on a slab in our DFT code, with a search for lower electronic states, 2 runs (104 to 108 atoms): 132 to 136 s each on 16 vCPUs (AMD EPYC).", "optB88-vdW single point on a slab in our DFT code, with a search for lower electronic states, 2 runs (104 to 108 atoms): 47 to 57 s each on 16 vCPUs (AMD EPYC).", "RPBE single point on a slab in our DFT code, with a search for lower electronic states, 2 runs (104 to 108 atoms): 49 to 75 s each on 16 vCPUs (AMD EPYC, Intel Xeon).", "rev-vdW-DF2 force constants of an adsorbate by finite differences in our DFT code (108 atoms): 682 s on 16 vCPUs (Intel Xeon)."]}